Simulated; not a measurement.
{"material": "amorphous SiO₂/largely crystalline HfO₂ with an oxide layer of 75% Eu and 25% Ga", "family": "dipole layers between amorphous silica and largely crystalline hafnia", "design": {"dopant": "Ga", "codopant": "Eu", "share": 75}, "added_cations_1e14_per_cm2": {"Eu": 5.44, "Ga": 1.81}, "method": "Learned potentials made this structure. NEP89 quenched the two films, and PET-MAD relaxed them, and then, with every mass set to 25 u, melted the middle of the stack at 5000 K, held it at 3200 K for 4.5 ps, cooled it to 1400 K in 9 ps and then to 100 K, and relaxed it. r²SCAN in VASP at 420 eV (PAW, Γ point, dipole correction) then relaxed it for up to 12 steps, towards 0.12 eV/Å. Atoms tagged 0 stayed where the potentials put them, and those tagged 2 moved as one body. A threshold shift is the vacuum step of a blank, which is the same stack with a layer of HfO₂, less this stack's. The learned potential is poor for open 4f shells, so it melted Y in place of Eu, and only the DFT relaxation tells the two apart. There Eu is trivalent, with its 4f electrons held in the core, so their levels are left out of the gap. Our DFT code has no PAW file of Eu, Gd or Yb with 4f in the core, so VASP calculated these cells. The undoped ones are our DFT code's.", "check_against_measurements": "This method missed its check: for six elements, differences between mean shifts were 0.32 V off, where 0.25 was allowed and predicting no change gives 0.44. That supports a large change's direction, and not its size. The other quantities are unchecked. No measured shift was compared for Eu. No measured shift was compared for Ga.", "limits": "There is no silicon channel, gate metal or fixed charge, and the layer was put at the interface by hand. The potentials have no explicit long-range electrostatics. PET-MAD's energies favour large dipoles more than r²SCAN's do, so it probably exaggerates differences between layers. The slab's free faces can set its gap. The melt's height is fixed by an assumed volume for each oxide, which the added thickness mostly repeats.", "note": "This is one small glass. Its step scatters from glass to glass by 0.6 to 1.2 V, depending on the layer, so only the mean of many is a prediction. A state's shares are of its weight inside VASP's PAW spheres, and another division would give other shares.", "zero_of_the_shifts": "The blank only adds HfO₂ to HfO₂, which should shift nothing, yet its vacuum step lies 0.26 ± 0.05 V from that of the stack with no layer, for an unknown cause. So the zero of these shifts is unsure by about that much, and those from the blank were mostly more negative than the measured ones.", "threshold_shift_of_all_cells_V": {"mean": -0.338, "standard_error": 0.074, "cells": 128, "mean_from_the_stack_with_no_layer": -0.073}, "r2SCAN": {"vacuum_step_hafnia_less_silica_eV": -1.128, "slab_gap_eV": 3.989, "highest_filled_state_shares": {"Si": 0.01, "O": 0.92, "Hf": 0.03, "Eu": 0.04, "Ga": 0.01}, "lowest_empty_state_shares": {"Si": 0.0, "O": 0.14, "Hf": 0.85, "Eu": 0.01, "Ga": 0.0}, "threshold_shift_V": -0.352, "largest_force_left_eV_per_angstrom": 0.06, "dopants": {"Eu": {"effective_coordination_number": 5.32, "oxygen_bond_angstrom": 2.307, "share_of_its_oxygens_on_Si": 0.3, "share_of_its_oxygens_on_Hf": 0.63}, "Ga": {"effective_coordination_number": 3.95, "oxygen_bond_angstrom": 1.857, "share_of_its_oxygens_on_Si": 0.25, "share_of_its_oxygens_on_Hf": 0.5}}, "Si_O_Si_bridges": 44, "oxygens_on_one_Si": 8, "O_O_bonds": 0}, "structure_from_the_learned_potentials": {"cell_angstrom": [10.5, 10.5, 29.0], "elements": "Si O Si O O O O O O Si O O Si O O O Si O O O Si O O O Si O O O O O Si O Si Si Si Si Si Si O O O O O Si Si O O O Si O O Si O Si Si O O Si O Si O O O O Si O O O O O Si O O Hf O O O O O O O O Hf Hf O Hf O O Hf O O O O O O O O O Hf Hf Hf Hf Hf Hf Hf O Hf O O O O O Hf Hf Hf Hf O O O Hf O O O Hf O O O Hf O O O O O Hf Hf O O O O Hf O Hf O O Eu O Eu Eu O Ga O O O O O O O Eu O O Ga Eu O Eu", "tags": "00101001100001000111111100000101000011100011011011010110011001000110111021122122111211212121211222121211122111121121221122221122221212211212122111111111111111111111", "positions_angstrom": [[4.132, 8.754, 5.909], [2.688, 8.373, 5.207], [9.413, 8.111, 13.047], [7.721, 10.191, 6.27], [8.134, 8.758, 12.246], [3.812, 10.216, 6.517], [1.936, 1.716, 6.027], [4.098, 2.981, 10.132], [4.066, 8.214, 12.686], [5.612, 3.394, 6.621], [0.353, 2.418, 8.117], [10.269, 0.332, 6.623], [8.254, 7.881, 8.444], [9.266, 2.955, 10.292], [8.756, 3.938, 7.879], [3.432, 5.638, 8.327], [9.342, 2.672, 8.711], [1.955, 1.948, 10.852], [2.016, 6.64, 12.34], [7.378, 2.314, 14.072], [3.504, 7.083, 11.739], [6.282, 4.303, 10.725], [8.693, 4.119, 12.695], [1.208, 6.411, 9.837], [0.407, 1.832, 6.579], [3.043, 1.366, 8.297], [9.001, 9.326, 8.427], [4.945, 4.82, 6.198], [0.233, 7.231, 5.528], [8.871, 7.47, 14.468], [9.237, 6.753, 5.967], [3.423, 7.554, 10.148], [8.638, 3.799, 6.252], [2.546, 6.866, 8.952], [3.883, 5.871, 6.772], [1.753, 7.31, 6.054], [0.757, 6.181, 11.39], [7.613, 3.876, 13.887], [4.07, 0.368, 10.543], [9.83, 2.774, 5.752], [2.514, 5.866, 5.877], [5.71, 3.415, 8.225], [10.487, 2.224, 12.536], [1.658, 2.002, 12.467], [7.04, 8.724, 6.051], [6.322, 1.638, 10.24], [0.057, 8.047, 19.632], [8.46, 1.379, 8.233], [5.672, 3.101, 9.817], [1.858, 0.538, 13.065], [4.424, 7.41, 6.797], [7.171, 8.12, 11.139], [5.634, 8.903, 5.247], [5.847, 5.34, 11.914], [9.806, 3.488, 11.727], [9.16, 6.843, 7.59], [8.917, 5.226, 5.539], [3.236, 1.636, 9.902], [7.984, 7.416, 9.924], [3.354, 1.25, 6.728], [6.888, 8.104, 7.573], [9.988, 6.96, 12.011], [7.098, 3.296, 5.956], [4.581, 2.198, 6.217], [8.854, 0.055, 7.383], [2.26, 3.022, 13.571], [7.938, 4.566, 15.337], [1.863, 7.658, 7.674], [6.473, 6.82, 11.784], [4.263, 5.633, 11.855], [5.663, 0.305, 10.964], [8.114, 7.74, 5.304], [9.147, 1.512, 23.739], [10.471, 9.945, 19.936], [7.689, 5.264, 20.116], [6.338, 1.51, 23.789], [9.148, 5.015, 23.736], [3.783, 9.716, 17.557], [1.408, 3.261, 21.977], [3.903, 8.511, 23.74], [7.967, 8.568, 20.065], [1.776, 7.558, 17.29], [1.811, 9.725, 16.764], [10.442, 10.259, 23.365], [6.3, 6.486, 18.159], [3.468, 3.35, 19.593], [3.898, 1.517, 23.735], [5.211, 4.44, 19.909], [7.775, 1.512, 22.266], [5.347, 8.843, 19.504], [3.939, 6.76, 21.78], [2.755, 1.544, 20.22], [9.154, 8.513, 23.739], [2.541, 8.851, 15.108], [10.022, 2.311, 16.13], [3.895, 5.015, 23.74], [6.337, 5.01, 23.79], [3.933, 3.268, 21.78], [7.102, 3.375, 19.399], [5.192, 6.761, 23.366], [8.602, 8.621, 16.07], [2.526, 5.012, 22.264], [1.776, 6.809, 19.171], [8.936, 6.793, 19.303], [5.428, 6.411, 19.94], [6.658, 3.262, 21.976], [10.445, 6.761, 23.361], [3.113, 2.881, 17.724], [5.154, 0.956, 19.108], [9.199, 0.201, 18.687], [2.072, 1.02, 15.807], [9.184, 3.26, 21.782], [5.069, 8.063, 17.48], [2.439, 3.059, 15.64], [7.775, 5.012, 22.265], [6.97, 10.292, 19.091], [9.187, 10.26, 21.782], [1.088, 5.012, 23.787], [5.177, 0.384, 15.146], [3.577, 10.214, 19.588], [1.088, 1.51, 23.793], [6.344, 8.513, 23.791], [6.661, 10.26, 21.973], [5.187, 3.262, 23.363], [1.509, 10.362, 18.751], [8.168, 10.236, 14.808], [6.663, 6.763, 21.979], [5.195, 10.26, 23.364], [1.411, 10.262, 21.977], [3.938, 10.258, 21.783], [7.188, 1.062, 17.442], [9.188, 6.763, 21.779], [3.862, 6.762, 18.761], [2.53, 8.513, 22.266], [2.524, 1.512, 22.266], [2.544, 8.504, 20.224], [2.435, 4.966, 20.09], [1.414, 6.763, 21.971], [4.558, 6.8, 15.953], [10.438, 3.26, 23.366], [8.782, 3.367, 18.304], [7.779, 8.512, 22.267], [1.094, 8.51, 23.789], [10.326, 9.627, 16.273], [5.852, 4.983, 16.2], [8.872, 6.957, 17.302], [3.678, 10.063, 13.693], [9.81, 4.656, 16.793], [6.079, 3.481, 17.708], [8.925, 1.676, 17.443], [6.268, 4.707, 13.372], [4.357, 3.495, 15.534], [6.865, 8.988, 17.225], [6.293, 9.361, 10.527], [10.462, 9.244, 13.367], [0.452, 4.592, 11.499], [5.713, 0.371, 12.58], [2.474, 6.753, 15.336], [0.056, 5.655, 18.816], [1.394, 4.786, 15.897], [6.706, 0.63, 14.171], [10.325, 0.573, 14.449], [7.496, 1.535, 20.177], [5.074, 1.638, 16.937]]}, "structure_after_r2SCAN": {"cell_angstrom": [10.5, 10.5, 29.0], "elements": "Si O Si O O O O O O Si O O Si O O O Si O O O Si O O O Si O O O O O Si O Si Si Si Si Si Si O O O O O Si Si O O O Si O O Si O Si Si O O Si O Si O O O O Si O O O O O Si O O Hf O O O O O O O O Hf Hf O Hf O O Hf O O O O O O O O O Hf Hf Hf Hf Hf Hf Hf O Hf O O O O O Hf Hf Hf Hf O O O Hf O O O Hf O O O Hf O O O O O Hf Hf O O O O Hf O Hf O O Eu O Eu Eu O Ga O O O O O O O Eu O O Ga Eu O Eu", "tags": "00101001100001000111111100000101000011100011011011010110011001000110111021122122111211212121211222121211122111121121221122221122221212211212122111111111111111111111", "positions_angstrom": [[4.132, 8.754, 5.909], [2.688, 8.373, 5.207], [9.37, 8.007, 12.946], [7.721, 10.191, 6.27], [8.084, 8.687, 12.174], [3.812, 10.216, 6.517], [1.936, 1.716, 6.027], [4.124, 2.924, 10.164], [4.062, 8.039, 12.72], [5.612, 3.394, 6.621], [0.353, 2.418, 8.117], [10.269, 0.332, 6.623], [8.254, 7.881, 8.444], [9.206, 2.934, 10.275], [8.756, 3.938, 7.879], [3.432, 5.638, 8.327], [9.342, 2.672, 8.711], [1.89, 1.95, 10.715], [1.992, 6.56, 12.286], [7.457, 2.215, 13.85], [3.499, 6.98, 11.698], [6.315, 4.222, 10.695], [8.698, 4.165, 12.614], [1.202, 6.399, 9.793], [0.407, 1.832, 6.579], [3.043, 1.366, 8.297], [9.001, 9.326, 8.427], [4.945, 4.82, 6.198], [0.233, 7.231, 5.528], [8.83, 7.36, 14.357], [9.237, 6.753, 5.967], [3.427, 7.539, 10.147], [8.638, 3.799, 6.252], [2.546, 6.866, 8.952], [3.883, 5.871, 6.772], [1.753, 7.31, 6.054], [0.73, 6.121, 11.321], [7.626, 3.793, 13.769], [4.036, 0.324, 10.53], [9.83, 2.774, 5.752], [2.514, 5.866, 5.877], [5.71, 3.415, 8.225], [10.45, 2.207, 12.452], [1.61, 1.964, 12.324], [7.04, 8.724, 6.051], [6.314, 1.543, 10.096], [0.1, 7.99, 19.416], [8.46, 1.379, 8.233], [5.685, 3.036, 9.787], [1.77, 0.466, 12.829], [4.424, 7.41, 6.797], [7.117, 8.044, 11.078], [5.634, 8.903, 5.247], [5.825, 5.254, 11.858], [9.792, 3.481, 11.672], [9.16, 6.843, 7.59], [8.917, 5.226, 5.539], [3.225, 1.613, 9.884], [7.975, 7.349, 9.894], [3.354, 1.25, 6.728], [6.888, 8.104, 7.573], [9.929, 6.848, 11.911], [7.098, 3.296, 5.956], [4.581, 2.198, 6.217], [8.854, 0.055, 7.383], [2.27, 2.935, 13.416], [7.943, 4.448, 15.218], [1.863, 7.658, 7.674], [6.412, 6.747, 11.717], [4.232, 5.516, 11.779], [5.66, 0.228, 10.841], [8.114, 7.74, 5.304], [9.174, 1.419, 23.452], [10.518, 9.882, 19.69], [7.729, 5.176, 19.852], [6.366, 1.416, 23.502], [9.175, 4.921, 23.45], [3.8, 9.643, 17.315], [1.436, 3.168, 21.69], [3.931, 8.417, 23.453], [7.963, 8.451, 19.819], [1.793, 7.491, 17.052], [1.818, 9.61, 16.568], [10.47, 10.166, 23.079], [6.285, 6.411, 17.889], [3.524, 3.292, 19.35], [3.926, 1.424, 23.448], [5.241, 4.403, 19.704], [7.803, 1.418, 21.979], [5.353, 8.721, 19.257], [3.967, 6.667, 21.493], [2.807, 1.471, 19.957], [9.181, 8.419, 23.452], [2.458, 8.82, 14.871], [10.115, 2.238, 15.977], [3.923, 4.921, 23.454], [6.364, 4.917, 23.503], [3.96, 3.174, 21.493], [7.113, 3.286, 19.185], [5.22, 6.668, 23.079], [8.619, 8.55, 15.939], [2.554, 4.919, 21.977], [1.823, 6.743, 18.913], [8.999, 6.714, 19.133], [5.45, 6.366, 19.677], [6.686, 3.168, 21.689], [10.472, 6.668, 23.074], [3.048, 2.836, 17.514], [5.195, 0.818, 18.907], [9.208, 0.072, 18.454], [2.137, 0.91, 15.59], [9.212, 3.167, 21.495], [5.075, 7.992, 17.235], [2.401, 2.969, 15.494], [7.802, 4.918, 21.978], [6.988, 10.19, 18.85], [9.214, 10.166, 21.495], [1.116, 4.918, 23.5], [5.241, 0.215, 14.959], [3.6, 10.128, 19.343], [1.115, 1.417, 23.506], [6.372, 8.419, 23.504], [6.689, 10.167, 21.687], [5.215, 3.168, 23.077], [1.544, 10.295, 18.53], [8.212, 10.12, 14.656], [6.69, 6.669, 21.692], [5.222, 10.166, 23.077], [1.439, 10.168, 21.69], [3.965, 10.165, 21.496], [7.212, 0.98, 17.214], [9.215, 6.669, 21.492], [3.874, 6.671, 18.49], [2.558, 8.419, 21.979], [2.552, 1.418, 21.98], [2.581, 8.416, 19.955], [2.473, 4.879, 19.834], [1.442, 6.67, 21.685], [4.578, 6.794, 15.69], [10.466, 3.167, 23.079], [8.771, 3.281, 18.098], [7.807, 8.418, 21.98], [1.122, 8.416, 23.502], [10.34, 9.535, 16.134], [5.821, 4.916, 16.003], [8.899, 6.903, 17.146], [3.656, 10.057, 13.503], [9.849, 4.639, 16.604], [6.016, 3.374, 17.556], [8.955, 1.595, 17.249], [6.247, 4.616, 13.31], [4.308, 3.387, 15.329], [6.872, 8.915, 17.026], [6.234, 9.258, 10.415], [10.477, 9.088, 13.218], [0.479, 4.527, 11.403], [5.78, 0.308, 12.434], [2.508, 6.682, 14.937], [0.108, 5.591, 18.631], [1.413, 4.725, 15.647], [6.772, 0.522, 14.012], [10.348, 0.498, 14.276], [7.527, 1.44, 19.923], [5.026, 1.506, 16.717]]}, "run_times": ["melt and quench of 2 cells with the learned potential PET-MAD, 64 runs (164 atoms): 2,820 to 4,438 s each on 4 vCPUs (AMD EPYC, Intel Xeon).", "r²SCAN relaxation in VASP, 128 runs (164 atoms): 998 to 4,667 s each on 16 vCPUs (AMD EPYC, Intel Xeon).", "HSE06 single point in VASP, 4 runs (164 atoms): 1,735 to 1,908 s each on 16 vCPUs (AMD EPYC, Intel Xeon)."]}